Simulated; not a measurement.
{"formula": "Rb3Sn4Br12", "space_group": "Im-3", "property": "electric field gradients and quadrupole couplings", "method": {"name": "r²SCAN+rVV10", "program": "dft", "known_error": "In our tests on 74 crystals, 83 quadrupole couplings of various elements lay typically 10% from the measured ones, and within 25% four times in five, though small ones can be far off."}, "notes": ["The gradients are for atoms at rest. Vzz is the tensor's principal value of largest size. A coupling is the size of eQVzz/h, for the isotope's tabulated quadrupole moment Q (Stone, IAEA, INDC(NDS)-0833, 2021).", "Spin–orbit coupling is left out, which can move the gradients at and beside Sn. In our tests it moved some heavy elements' by next to nothing, and Bi's in Bi₂Se₃ by over half."], "caution": "Some of these results are doubtful; see the notes after them.", "values": {"sites": {"Rb": {"Vzz_1e21_V_per_m2": 2.8, "asymmetry": 0.47, "isotope": "87Rb", "quadrupole_coupling_size_MHz": 9.04, "highest_NQR_line_MHz": 4.68}, "Sn": {"Vzz_1e21_V_per_m2": 1.57, "asymmetry": 0.0}, "Br": {"Vzz_1e21_V_per_m2": 30.3, "asymmetry": 0.11, "Vzz_axis": "along ⟨100⟩ (towards a neighbouring Sn)", "isotope": "79Br", "quadrupole_coupling_size_MHz": 226, "highest_NQR_line_MHz": 113}}}, "structure": {"cell": {"a": 11.278}, "sites": [["Rb", "6b", 0, 0.5, 0.5], ["Sn", "8c", 0.25, 0.25, 0.25], ["Br", "24g", 0, 0.2256, 0.2836]], "relaxed_in": "r²SCAN+rVV10", "starting_structure": "a calculated one from the Alexandria database"}, "ground_state": {"method": "r²SCAN+rVV10", "program": "dft", "energy_above_hull_meV_per_atom": 69, "magnetic_order": "none"}, "notes_on_the_results": {"notes": ["Among the atoms of Br, Vzz lies along 3 different directions.", "By Löwdin's projections, Br's p orbital along the axis of Vzz holds 1.59 electrons, and the two across it 1.93 each on average. These counts move charge from anions to cations, so they compare only between sites with like neighbours, and to about 0.03 electron. In our tests such counts followed large changes of a gradient, but not always those of about 10%.", "At Rb and Sn, a coarser mesh of k-points may change the gradient by up to a quarter, or by 0.04 × 10²¹ V/m² where it is small.", "The remaining notes are on the crystal's structure and ground state.", "In our runs, under 1% of the halogen-rich crystals that began from a measured structure were metals without moments. So the real crystal may distort, split its valences or take moments, and have a gap, though HSE06 seldom opened one in such a metal's own structure."]}, "run_times": {"this_property": ["r²SCAN+rVV10 single point with electric field gradients, 2 runs (19 atoms): 4 s (5×5×5 k-mesh) and 15 s (256 k-points) on 16 vCPUs (AMD EPYC).", "r²SCAN+rVV10 single point (19 atoms, 5×5×5 k-mesh): 11 s on 16 vCPUs (Intel Xeon).", "Together these used 8.0 vCPU-minutes."]}}